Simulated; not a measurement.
{"step": "Mo(NH2)Cl5* → Mo(NH)Cl5* + H*", "face": "β-Mo₂N(001)", "about": "Part of a network of reactions for the thermal atomic layer deposition of Mo2N on itself. The slab was cut from the crystal at rev-vdW-DF2's lattice (a = 4.244, c = 7.987 Å), and is 10.3 Å thick, with its lowest 67% of atoms held and Mo and N outermost. In rev-vdW-DF2 it had the lowest surface energy of 12 endings with the film's own formula, of 8 low-index faces that aren't polar, each in its smallest cell. In rev-vdW-DF2's tests of this slab with Cl, CO and an adatom, a finer k-mesh than the energies' moved an energy of adsorption by up to 0.03 eV (1.3%), a wider cell (where the site was the same) by 0.01 eV (0.4%), and more held layers by 0.01 eV (0.6%), where the percentages are of those energies' mean size. In rev-vdW-DF2 3.5% of the bulk crystal's phonon modes are imaginary, down to 125i cm⁻¹, so it may distort, though this slab didn't. By that functional's static energies this ending would take up more N wherever the film is stable, so a lone fragment here binds to a face that would probably be partly covered. Vibrations are taken on a rigid slab, so by the reduced mass the stretch of a bond to one of its N, other than H's, can be a quarter or more too low. The film is taken to be this form of the crystal, though it may grow in another, or be amorphous.", "method": "Plane-wave PAW DFT in our DFT code. rev-vdW-DF2 made the structures and vibrations, from starts that learned potentials proposed, and r²SCAN+rVV10, optB88-vdW and RPBE are single points on those structures. optB88-vdW is close kin to rev-vdW-DF2, so their agreement shows little, and RPBE has no dispersion, so it binds large fragments too weakly. A star marks what is adsorbed. Each fragment is alone in its cell on a clean face, where a film that grows is crowded and rough. Energies are electronic, with no zero-point energy unless they say so. The slab is Mo72N36, with its lowest 72 atoms held, in a cell of 1.08 nm² by 30 Å, with a dipole correction. Its k-mesh is 2×2 shifted for structures and 3×3 shifted for energies, which are extrapolated from a Gaussian smearing of 0.2 eV. Each energy had a search for lower electronic states. rev-vdW-DF2's also tested for a magnet, and the other methods have spin only where it found one. Wavenumbers are with the slab held still, so by the reduced mass the stretch of a bond to one of its atoms is too low, by up to about half where that atom is much the lighter. Reactants and products are each at their lowest found, and apart, from runs that aren't among those timed here. Atoms count as bonded within 1.22 times the sum of their covalent radii plus 0.1 Å, and hollows of different stacking aren't told apart.", "search": "The learned potential PET-MAD began 18 scans and 40 guesses with the bonds half made, and refined the lowest, which it also tried at 24 other places. Another learned potential climbed from 32 copies of the lowest tops. DFT tried 3 of the lowest paths, and a lower one may exist. Moves between sites and conformers are taken to be faster than the step. One calculator jumped between all these structures, which is the likely cause of any warning on its trajectory's energy.", "known_errors": ["Against 15 barriers of small molecules on Ru, Rh, Ir and NiAl, derived from measurements (three are those of functionals that match molecular beams, one of them RPBE), the mean absolute error was 0.41 eV (46% of the mean size) in rev-vdW-DF2, 0.50 (55%) in r²SCAN+rVV10, 0.35 (39%) in optB88-vdW and 0.16 (18%) in RPBE. On average rev-vdW-DF2 put the 7 from the gas 0.56 eV (77%) too low, the 5 splittings on the surface 0.29 eV (31%) too low and the 3 recombinations 0.28 eV (22%) too high. In rev-vdW-DF2, 29 differences between them of over 0.2 eV (0.87 on average) were 58% off, and 86% had the right sign. So rev-vdW-DF2 missed our pass mark (0.2 eV and 25%, with differences under 50% off and 85% right in sign). RPBE met it. Trends between faces are barely tested. No measured case had a halogen, a precursor or a large ligand, or was on Mo or a silicide.", "In all 26 whole reactions that were checked against tabulated enthalpies (of metal halides, carbonyls and RuO₄), all four methods put the way from the gaseous precursor to the film too far uphill, by a mean 1.6 to 1.9 eV a molecule (47% to 57% of the mean size). Their spread doesn't show this error, and how it's shared among the steps is unknown.", "A random 162 steps were searched again on PET-MAD alone, about three times as hard and from another seed. In rev-vdW-DF2 its top was over 0.1 eV lower (about 14% of a typical barrier) in 24, and that much higher in 11. Only 10 of the lower ones were converged saddles that lead to the products, and those were at most 0.5 eV lower.", "As a test of the program alone, VASP made r²SCAN+rVV10 single points on the same structures for 1099 steps of smaller fragments without spin. Its barriers differed from our DFT code's by a mean 0.004 eV (0.6% of their mean size), and by at most 0.03."], "outcome": "The top is a saddle that was converged on DFT's forces, with a negative curvature along its mode. DFT relaxations from its two sides gave the structures before and after it. Those could stop at 0.05 eV/Å, so either may be a shelf and no true minimum.", "top_above_the_reactants_eV": {"rev-vdW-DF2": 1.32, "r²SCAN+rVV10": 1.57, "optB88-vdW": 1.38, "RPBE": 1.66, "range": "0.34 eV, 23% of their mean size (0.25 eV without RPBE)"}, "reaction_energy_eV": {"rev-vdW-DF2": 0.12, "r²SCAN+rVV10": 0.42, "optB88-vdW": 0.21, "RPBE": 0.32, "range": "0.30 eV, 112% of their mean size (0.30 eV without RPBE)", "signs": "agree"}, "rates": {"about": "By transition-state theory, at kT/h over the highest in free energy of the top and the two sides, with no tunnelling, diffusion or count of equivalent paths. Where two fragments meet, a constant is per site, and is to be multiplied by both coverages. The adsorbate's atoms vibrate harmonically on a rigid slab, with imaginary modes and those under 50 cm⁻¹ raised to that, which understates the entropy of what is loosely bound.", "°C": [200, 300, 400], "forward": {"rev-vdW-DF2_zero_point_change_to_the_top_eV": -0.3, "rev-vdW-DF2_prefactor_over_the_top_at_300_°C_per_s": "2.0e+13", "log10_rate_constant_per_s": {"rev-vdW-DF2": [2.3, 4.3, 5.7], "r²SCAN+rVV10": [-0.4, 2.1, 3.8], "optB88-vdW": [1.6, 3.8, 5.3], "RPBE": [-1.3, 1.3, 3.2], "range": [3.6, 3.0, 2.5], "range_without_RPBE": [2.7, 2.2, 1.9]}}, "backward": {"rev-vdW-DF2_zero_point_change_to_the_top_eV": -0.08, "rev-vdW-DF2_prefactor_over_the_top_at_300_°C_per_s": "1.2e+13", "log10_rate_constant_per_s": {"rev-vdW-DF2": [1.1, 3.2, 4.7], "r²SCAN+rVV10": [1.5, 3.6, 5.0], "optB88-vdW": [1.4, 3.5, 4.9], "RPBE": [-0.4, 2.0, 3.7], "range": [1.9, 1.6, 1.3], "range_without_RPBE": [0.4, 0.4, 0.3]}}}, "in_rev-vdW-DF2": {"apart": {"Mo(NH2)Cl5*": "Mo to 1 Mo; Cl to 1 Mo (×3); N to 1 Mo", "Mo(NH)Cl5*": "Mo to 2 Mo; Cl to 1 Mo (×3); N to 1 Mo", "H*": "H to 4 Mo"}, "along_the_path": {"before": {"eV_against_the_top_on_the_structures_mesh": -0.92, "parting_N7–H9_Å": 1.03, "bonded": "Mo to 1 Mo; Cl to 1 Mo (×3); N to 2 Mo"}, "top": {"eV_against_the_top_on_the_structures_mesh": 0.0, "parting_N7–H9_Å": 1.44, "bonded": "Mo to 1 Mo; Cl to 1 Mo (×3); N to 2 Mo; H to 1 Mo"}, "after": {"eV_against_the_top_on_the_structures_mesh": -0.66, "parting_N7–H9_Å": 2.27, "bonded": "Mo to 1 Mo; Cl to 1 Mo (×3); N to 2 Mo; H to 3 Mo"}}, "at_the_top": {"bonds_to_the_slab_Å": {"Mo1–Mo(s)": [2.89], "Cl2–Mo(s)": [2.39], "Cl4–Mo(s)": [2.52], "Cl5–Mo(s)": [2.51], "N7–Mo(s)": [2.1, 2.22], "H9–Mo(s)": [2.04]}, "own_bonds_Å": {"Mo1–Cl2": 2.57, "Mo1–Cl3": 2.4, "Mo1–Cl4": 2.55, "Mo1–Cl5": 2.52, "Mo1–Cl6": 2.34, "Mo1–N7": 1.99, "N7–H8": 1.07}, "bader_charge_e": -1.76, "bader_charges_e": {"Mo1": 1.65, "Cl2": -0.54, "Cl3": -0.49, "Cl4": -0.56, "Cl5": -0.55, "Cl6": -0.46, "N7": -1.18, "H8": 0.37, "H9": -0.0}, "work_function_eV": {"clean": 4.15, "with_it": 5.88}, "d_band_centre_of_the_bonded_atoms_when_clean_eV": -0.32, "moment_of_the_cell_μB": 0.87, "largest_move_of_a_slab_atom_Å": 0.31, "wavenumbers_cm-1": "1253i 42 49 59 72 102 113 124 129 154 175 185 192 208 219 223 280 300 304 345 487 540 603 710 804 891 2707", "structure_Å": "Mo1 0.00 0.00 2.58; Cl2 0.15 2.53 2.12; Cl3 0.43 -1.94 3.92; Cl4 2.53 0.12 2.23; Cl5 -2.50 0.15 2.28; Cl6 -0.21 1.01 4.68; N7 -0.22 -1.49 1.29; H8 0.31 -2.26 1.81; H9 -1.49 -1.98 0.83; Mo(s) 0.15 -0.17 -0.30; Mo(s) 0.23 2.90 -0.24; Mo(s) 3.17 -0.02 -0.20; Mo(s) -2.86 -0.15 -0.19; Mo(s) 0.06 -3.05 -0.27; Mo(s) -2.80 -3.08 -0.28"}}, "doubts": ["Some of these results are doubtful; see the notes after them."], "notes_on_the_results": {"doubts": ["Mo(NH2)Cl5* has a moment in r²SCAN+rVV10 that differs from rev-vdW-DF2's by over 2 μB, so that energy may include the slab's own magnetism.", "Mo(NH)Cl5* has a moment in r²SCAN+rVV10 that differs from rev-vdW-DF2's by over 2 μB, so that energy may include the slab's own magnetism.", "The top has a moment in r²SCAN+rVV10 that differs from rev-vdW-DF2's by over 2 μB, so that energy may include the slab's own magnetism."]}, "run_times": ["a search for a fragment's poses with the learned potential PET-MAD (117 atoms): 1,323 s on 16 vCPUs (AMD EPYC).", "a search for a step's saddles with the learned potential PET-MAD (117 atoms): 3,782 s on 16 vCPUs (Intel Xeon).", "rev-vdW-DF2 search for a saddle and its ends in our DFT code, with the learned potential PET-MAD choosing the steps, 2 runs (117 atoms): 1,064 to 5,146 s each on 16 vCPUs (AMD EPYC, Intel Xeon).", "rev-vdW-DF2 relaxation of a slab in our DFT code (108 atoms): 56 s on 16 vCPUs (AMD EPYC).", "rev-vdW-DF2 single point on a slab in our DFT code, with a search for lower electronic states, 2 runs (108 atoms): 44 to 733 s each on 16 vCPUs (AMD EPYC, Intel Xeon).", "r²SCAN+rVV10 single point on a slab in our DFT code, with a search for lower electronic states (108 atoms): 206 s on 16 vCPUs (AMD EPYC).", "optB88-vdW single point on a slab in our DFT code, with a search for lower electronic states (108 atoms): 107 s on 16 vCPUs (Intel Xeon).", "RPBE single point on a slab in our DFT code, with a search for lower electronic states (108 atoms): 61 s on 16 vCPUs (AMD EPYC).", "searches for saddles and their ends with a learned potential, and not DFT (117 atoms): 38 s on one shared H100.", "rev-vdW-DF2 single point on a slab in our DFT code, with a search for lower electronic states (117 atoms): 427 s on 32 vCPUs (AMD EPYC).", "r²SCAN+rVV10 single point on a slab in our DFT code, with a search for lower electronic states (117 atoms): 3,557 s on 32 vCPUs (Intel Xeon).", "optB88-vdW single point on a slab in our DFT code, with a search for lower electronic states (117 atoms): 542 s on 32 vCPUs (Intel Xeon).", "RPBE single point on a slab in our DFT code, with a search for lower electronic states (117 atoms): 275 s on 32 vCPUs (AMD EPYC).", "rev-vdW-DF2 force constants of an adsorbate by finite differences in our DFT code, 2 runs (117 atoms): 2,001 to 2,260 s each on 16 vCPUs (Intel Xeon)."]}